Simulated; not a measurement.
{"material": "TiH₂ on β-Ga₂O₃(001)", "family": "contacts to zinc oxide and gallium oxide", "design": {"semiconductor": "beta-Ga2O3", "face": "(001)", "contact": "TiH2"}, "name": "TiH₂ on β-Ga₂O₃(001)", "semiconductor": "beta-Ga2O3", "semiconductor_face": "(001)", "contact": "TiH2", "contact_structure": "relaxed from COD 2310984", "contact_space_group": "I4/mmm", "spin": "none, so any magnetic order is left out", "terminating_element": null, "segregated_element": null, "method": "Periodic cells of alternating semiconductor and contact, each with two interfaces and its own orientation of the contact, which takes the strain. The learned potential PET-MAD chose each cell's endings and arrangement. The DFT code then relaxed all but the semiconductor's middle in r²SCAN (PAW, 480 eV). A barrier joins r²SCAN's Fermi level to the bulk's HSE06 band edges through the electrostatic potential in that middle. It and the interface energy are means of the cell's two interfaces. The interface energy is against the bulk semiconductor and the strained contact, whose strain energy is the learned potential's, at the chemical potentials given, which are in the middle of any range that is left free, and against the pure element for any added atoms. That with no reservoir has each cell at the potentials that favour it least, of those that the two crystals allow. A relaxation has settled once its forces are under 0.12 eV/Å and the next step promises under 0.03 eV, or once they are under 0.35 eV/Å and two steps have gained under 0.03 eV.", "check_against_measurements": {"summary": "This method failed its comparison with measurements on such contacts. Against published electron barriers of 28 contacts on ZnO and β-Ga₂O₃, it was 0.57 eV off (root mean square), and 0.28 eV too low on average. The difference between two contacts was 0.75 eV off, which is worse than the 0.25 eV of predicting none, as it makes barriers vary with the metal far more than measured ones do. Compounds and interface energies are unchecked. That comparison came before the search was made to favour stoichiometric faces, and a rerun of most of its cases was still worse than predicting none. The calculated gaps of ZnO and β-Ga₂O₃ are only 2.50 and 4.19 eV, against a measured 3.35 (as quoted in Allen's thesis, University of Canterbury, 2008) and 4.88 (as quoted by Mock et al., Physical Review B 96, 245205, 2017), so hole barriers are probably too low. So these values are this method's, and aren't known to be a real contact's.", "properties": {}}, "notes": ["every interface is clean and at 0 K; the search lets the outer 3 to 4 Å of each crystal mix, which for a reactive metal can take up most or all of the contact, as that may be only 11 Å thick", "the search is short and can miss the lowest arrangement, and the barriers have no image lowering or band bending", "the k-mesh is shifted to leave out the zone's centre, so states at a band's very edge aren't sampled; a negative barrier means that the Fermi level lies in the band, and its size is rough", "in choosing the cells, any more or less O than a stoichiometric face has was priced at whichever end of the semiconductor's range of chemical potentials favours it least"], "caution": "Some of these results are doubtful; see the notes after them.", "electron_barrier_eV": 0.04, "hole_barrier_eV": 4.14, "hse06_band_gap_eV": 4.19, "interface_energy_J_per_m2": -1.26, "interface_energy_with_no_reservoir_J_per_m2": 1.1, "values_are": "means over the cells", "cells_without_a_result": 0, "barrier_standard_error_eV": 0.16, "barrier_standard_error_is": "from the 0.27 eV by which such a contact's cells usually scatter", "chemical_potentials_against_the_elements_eV": {"Ga": -2.61, "O": -1.74, "Ti": -0.82, "H": -0.41}, "cells": [{"contact_face": "(110)", "contact_strains_percent": [2.9, -4.0], "area_angstrom2": 55.9, "formula": "H59Ga48O81Ti36", "electron_barrier_eV": -0.01, "hole_barrier_eV": 4.19, "interface_energy_J_per_m2": -1.83, "rough_electron_barriers_at_the_semiconductors_upper_and_lower_faces_from_the_field_in_its_middle_eV": [-0.23, 0.22], "k_mesh": [4, 4, 1], "largest_force_eV_per_angstrom": 0.074, "relaxation_settled": true, "thickest_mixed_layer_angstrom": 0.7, "contact_atoms": 95, "contact_atoms_over_3.6_angstrom_from_the_semiconductors": 51, "structure_from_the_learned_potential": {"lattice_angstrom": [[-1.519, 6.128, 0.0], [-9.115, 0.0, 0.0], [4.261, 0.372, 36.724]], "species": ["Ti", "Ti", "Ti", "Ti", "Ti", "Ti", "H", "H", "H", "H", "H", "H", "H", "H", "H", "H", "H", "Ti", "Ti", "O", "O", "Ti", "Ti", "Ti", "Ti", "H", "O", "O", "O", "O", "O", "O", "O", "Ga", "Ga", "O", "Ga", "O", "Ga", "Ga", "Ga", "O", "O", "O", "O", "O", "O", "Ga", "Ga", "Ga", "O", "O", "O", "Ga", "Ga", "Ga", "O", "O", "O", "O", "O", "O", "Ga", "Ga", "Ga", "O", "O", "O", "Ga", "Ga", "Ga", "O", "O", "O", "O", "O", "O", "Ga", "Ga", "Ga", "O", "O", "O", "Ga", "Ga", "Ga", "O", "O", "O", "O", "O", "O", "Ga", "Ga", "Ga", "O", "O", "O", "Ga", "Ga", "Ga", "O", "O", "O", "O", "O", "O", "Ga", "Ga", "Ga", "O", "O", "O", "Ga", "Ga", "Ga", "O", "O", "O", "O", "O", "O", "Ga", "Ga", "Ga", "O", "O", "O", "Ga", "Ga", "Ga", "O", "O", "O", "O", "O", "O", "Ga", "Ga", "Ga", "O", "Ga", "Ga", "O", "Ga", "O", "O", "O", "O", "O", "O", "O", "Ti", "Ti", "Ti", "Ti", "O", "Ti", "Ti", "H", "H", "H", "H", "H", "H", "H", "H", "H", "H", "H", "Ti", "Ti", "Ti", "Ti", "Ti", "Ti", "H", "H", "H", "H", "H", "H", "H", "H", "H", "H", "H", "H", "Ti", "Ti", "Ti", "Ti", "Ti", "Ti", "H", "H", "H", "H", "H", "H", "H", "H", "H", "H", "H", "H", "Ti", "Ti", "Ti", "Ti", "Ti", "Ti", "H", "H", "H", "H", "H", "H", "H", "H", "H", "H", "H", "H"], "cartesian_positions_angstrom": [[-4.345, 4.042, -15.171], [-7.146, 3.162, -15.055], [-1.611, 5.211, -15.029], [-6.314, 0.076, -14.952], [-3.438, 0.896, -14.934], [-0.772, 2.07, -14.868], [-1.506, 0.342, -14.52], [-3.909, 2.625, -14.173], [-6.755, 1.678, -13.987], [-1.179, 3.711, -13.939], [-7.477, 4.696, -13.924], [-4.725, 5.349, -13.965], [-9.405, 5.99, -13.887], [-5.753, 3.604, -13.906], [-8.463, 2.795, -13.83], [-2.966, 4.462, -13.874], [-5.974, 0.291, -13.016], [-5.23, 2.049, -12.963], [-2.599, 2.865, -12.853], [-3.458, 1.008, -12.838], [-0.971, 1.687, -12.746], [-8.201, 1.283, -12.632], [-6.047, 5.247, -12.547], [-3.167, 5.892, -12.521], [-9.169, 4.814, -12.487], [-6.727, 2.094, -12.018], [-4.478, 3.784, -11.906], [-7.544, 4.212, -11.662], [-1.666, 4.152, -11.669], [-7.699, 0.101, -10.927], [-4.566, -0.01, -10.72], [-1.581, 0.026, -10.664], [-9.048, 2.294, -10.118], [-4.497, 3.356, -10.085], [-7.507, 3.319, -10.045], [-2.989, 2.296, -10.05], [-1.464, 3.3, -10.003], [-6.001, 2.311, -9.855], [-6.093, 0.378, -9.622], [-9.133, 0.39, -9.549], [-3.086, 0.408, -9.522], [-7.625, 4.681, -8.819], [-4.547, 4.665, -8.81], [-1.493, 4.672, -8.807], [-7.6, 0.623, -8.221], [-1.504, 0.625, -8.155], [-4.546, 0.606, -8.147], [-9.109, 4.853, -7.401], [-6.08, 4.862, -7.387], [-3.04, 4.86, -7.39], [-9.115, 2.912, -7.229], [-3.033, 2.925, -7.207], [-6.084, 2.938, -7.153], [-7.595, 1.926, -6.828], [-4.56, 1.946, -6.816], [-1.519, 1.938, -6.803], [-1.512, 5.212, -6.276], [-7.604, 5.227, -6.272], [-4.554, 5.217, -6.27], [-7.601, 1.482, -5.065], [-4.555, 1.488, -5.057], [-1.519, 1.486, -5.052], [-1.519, 4.751, -4.484], [-7.596, 4.751, -4.484], [-4.557, 4.751, -4.484], [-9.115, 3.757, -4.196], [-6.076, 3.757, -4.196], [-3.038, 3.757, -4.196], [-9.115, 1.848, -3.866], [-6.076, 1.848, -3.866], [-3.038, 1.848, -3.866], [-1.519, 6.085, -3.178], [-7.596, 6.085, -3.178], [-4.557, 6.085, -3.178], [-7.596, 2.013, -2.462], [-4.557, 2.013, -2.462], [-1.519, 2.013, -2.462], [-7.596, 0.123, -1.775], [-4.557, 0.123, -1.775], [-1.519, 0.123, -1.775], [-9.115, 4.341, -1.445], [-6.076, 4.341, -1.445], [-3.038, 4.341, -1.445], [-7.596, 3.348, -1.156], [-4.557, 3.348, -1.156], [-1.519, 3.348, -1.156], [-9.115, 0.476, -0.616], [-6.076, 0.476, -0.616], [-3.038, 0.476, -0.616], [-7.596, 2.88, 0.616], [-4.557, 2.88, 0.616], [-1.519, 2.88, 0.616], [-9.115, 0.008, 1.156], [-6.076, 0.008, 1.156], [-3.038, 0.008, 1.156], [-9.115, 5.143, 1.445], [-6.076, 5.143, 1.445], [-3.038, 5.143, 1.445], [-9.115, 3.233, 1.775], [-6.076, 3.233, 1.775], [-3.038, 3.233, 1.775], [-9.115, 1.343, 2.462], [-6.076, 1.343, 2.462], [-3.038, 1.343, 2.462], [-7.596, 3.399, 3.178], [-4.557, 3.399, 3.178], [-1.519, 3.399, 3.178], [-7.596, 1.509, 3.866], [-4.557, 1.509, 3.866], [-1.519, 1.509, 3.866], [-9.115, 5.727, 4.196], [-6.076, 5.727, 4.196], [-3.038, 5.727, 4.196], [-7.596, 4.734, 4.484], [-4.557, 4.734, 4.484], [-1.519, 4.734, 4.484], [-9.112, 1.857, 5.083], [-6.079, 1.866, 5.076], [-3.036, 1.864, 5.059], [-7.599, 4.264, 6.282], [-4.574, 4.257, 6.265], [-1.506, 4.274, 6.276], [-3.034, 1.41, 6.809], [-9.108, 1.418, 6.844], [-6.076, 1.442, 6.838], [-1.514, 0.414, 7.214], [-4.563, 0.436, 7.217], [-7.583, 0.444, 7.273], [-3.044, 4.603, 7.366], [-6.084, 4.626, 7.393], [-9.109, 4.622, 7.403], [-3.043, 2.754, 8.128], [-9.108, 2.738, 8.224], [-6.099, 2.747, 8.232], [-4.593, 4.819, 8.782], [-1.467, 4.797, 8.826], [-7.608, 4.809, 8.842], [-4.546, 2.999, 9.547], [-1.475, 2.952, 9.56], [-7.58, 3.026, 9.678], [-1.588, 1.076, 9.973], [-3.117, 0.073, 9.971], [-6.163, 0.105, 9.982], [-4.625, 1.103, 10.003], [-0.094, 0.017, 10.018], [-7.691, 1.117, 10.16], [-2.983, 3.355, 10.635], [-6.024, 3.271, 10.931], [-9.083, 3.189, 10.972], [-4.435, 5.367, 11.616], [-7.656, 5.472, 11.638], [-1.67, 5.768, 11.829], [-8.564, 1.579, 12.455], [-6.051, 4.781, 12.519], [-3.057, 3.622, 12.523], [-9.176, 4.565, 12.608], [-3.619, 1.723, 12.64], [-5.545, 2.149, 12.651], [-2.007, 0.531, 12.825], [-8.825, 3.023, 13.655], [-7.095, 1.812, 13.667], [-1.512, 4.094, 13.732], [-9.517, 6.084, 13.75], [-5.251, 0.633, 13.754], [-3.174, 5.1, 13.812], [-5.842, 3.559, 13.839], [-7.74, 4.875, 13.832], [-4.97, 5.857, 13.887], [-0.598, 1.052, 13.886], [-3.098, 3.098, 14.444], [-3.828, 1.392, 14.8], [-1.152, 2.57, 14.881], [-7.395, 3.379, 14.887], [-6.626, 0.351, 14.927], [-4.528, 4.376, 14.984], [-1.79, 5.594, 15.017], [-7.002, 1.882, 15.996], [-7.753, 4.935, 15.993], [-1.464, 4.026, 16.043], [-4.222, 2.853, 16.057], [-0.704, 1.017, 16.016], [-4.963, 5.984, 15.977], [-5.999, 3.907, 16.086], [-5.196, 0.871, 16.064], [-9.506, 6.038, 16.153], [-3.194, 5.015, 16.141], [-8.817, 2.962, 16.061], [-2.478, 1.946, 16.092], [-9.151, 4.48, 17.202], [-8.409, 1.452, 17.178], [-2.087, 0.437, 17.182], [-6.35, 5.47, 17.158], [-2.846, 3.464, 17.23], [-5.615, 2.395, 17.188], [-8.784, 2.948, 18.284], [-9.545, 6.027, 18.267], [-3.245, 5.015, 18.286], [-5.994, 3.94, 18.273], [-2.458, 1.938, 18.288], [-5.2, 0.882, 18.261], [-7.74, 4.962, 18.355], [-7.009, 1.903, 18.354], [-0.681, 0.927, 18.349], [-4.985, 6.033, 18.365], [-1.437, 3.979, 18.377], [-4.248, 2.958, 18.386], [-1.847, 5.538, 19.436], [-1.06, 2.413, 19.459], [-3.841, 1.438, 19.466], [-6.604, 0.387, 19.409], [-4.642, 4.508, 19.48], [-7.371, 3.406, 19.456], [-1.499, 3.965, 20.462], [-0.64, 0.907, 20.602], [-4.984, 6.054, 20.58], [-7.764, 4.968, 20.489], [-4.292, 2.966, 20.565], [-6.983, 1.905, 20.558], [-9.522, 5.987, 20.561], [-8.75, 2.835, 20.597], [-2.462, 1.959, 20.637], [-5.231, 0.974, 20.606], [-3.244, 5.069, 20.621], [-6.019, 3.983, 20.676]]}, "structure_relaxed_in_r2scan": {"lattice_angstrom": [[-1.519, 6.128, 0.0], [-9.115, 0.0, 0.0], [4.274, 0.425, 36.816]], "species": ["Ti", "Ti", "Ti", "Ti", "Ti", "Ti", "H", "H", "H", "H", "H", "H", "H", "H", "H", "H", "H", "Ti", "Ti", "O", "O", "Ti", "Ti", "Ti", "Ti", "H", "O", "O", "O", "O", "O", "O", "O", "Ga", "Ga", "O", "Ga", "O", "Ga", "Ga", "Ga", "O", "O", "O", "O", "O", "O", "Ga", "Ga", "Ga", "O", "O", "O", "Ga", "Ga", "Ga", "O", "O", "O", "O", "O", "O", "Ga", "Ga", "Ga", "O", "O", "O", "Ga", "Ga", "Ga", "O", "O", "O", "O", "O", "O", "Ga", "Ga", "Ga", "O", "O", "O", "Ga", "Ga", "Ga", "O", "O", "O", "O", "O", "O", "Ga", "Ga", "Ga", "O", "O", "O", "Ga", "Ga", "Ga", "O", "O", "O", "O", "O", "O", "Ga", "Ga", "Ga", "O", "O", "O", "Ga", "Ga", "Ga", "O", "O", "O", "O", "O", "O", "Ga", "Ga", "Ga", "O", "O", "O", "Ga", "Ga", "Ga", "O", "O", "O", "O", "O", "O", "Ga", "Ga", "Ga", "O", "Ga", "Ga", "O", "Ga", "O", "O", "O", "O", "O", "O", "O", "Ti", "Ti", "Ti", "Ti", "O", "Ti", "Ti", "H", "H", "H", "H", "H", "H", "H", "H", "H", "H", "H", "Ti", "Ti", "Ti", "Ti", "Ti", "Ti", "H", "H", "H", "H", "H", "H", "H", "H", "H", "H", "H", "H", "Ti", "Ti", "Ti", "Ti", "Ti", "Ti", "H", "H", "H", "H", "H", "H", "H", "H", "H", "H", "H", "H", "Ti", "Ti", "Ti", "Ti", "Ti", "Ti", "H", "H", "H", "H", "H", "H", "H", "H", "H", "H", "H", "H"], "cartesian_positions_angstrom": [[-4.363, 4.055, -15.145], [-7.124, 3.121, -15.116], [-1.63, 5.167, -15.047], [-6.303, 0.025, -15.015], [-3.457, 0.918, -14.971], [-0.764, 2.049, -14.889], [-1.515, 0.321, -14.499], [-3.853, 2.645, -14.16], [-6.684, 1.645, -14.054], [-1.103, 3.719, -13.926], [-7.474, 4.676, -13.963], [-4.744, 5.373, -13.938], [-9.401, 5.928, -13.954], [-5.768, 3.6, -13.905], [-8.39, 2.716, -13.864], [-2.937, 4.47, -13.842], [-5.975, 0.34, -12.965], [-5.161, 2.034, -13.02], [-2.515, 2.835, -12.88], [-3.43, 1.027, -12.782], [-0.89, 1.654, -12.731], [-8.09, 1.208, -12.724], [-6.081, 5.302, -12.585], [-3.213, 5.912, -12.555], [-9.173, 4.785, -12.538], [-6.655, 2.076, -12.051], [-4.46, 3.796, -11.884], [-7.533, 4.202, -11.679], [-1.648, 4.126, -11.645], [-7.711, 0.124, -10.878], [-4.578, 0.016, -10.683], [-1.594, 0.05, -10.652], [-9.07, 2.329, -9.971], [-4.527, 3.358, -10.092], [-7.525, 3.337, -10.069], [-3.015, 2.316, -9.929], [-1.491, 3.314, -9.986], [-6.029, 2.327, -9.791], [-6.132, 0.386, -9.666], [-9.154, 0.407, -9.57], [-3.105, 0.416, -9.529], [-7.631, 4.691, -8.797], [-4.556, 4.663, -8.779], [-1.511, 4.688, -8.771], [-7.61, 0.622, -8.176], [-1.513, 0.625, -8.112], [-4.54, 0.61, -8.1], [-9.113, 4.878, -7.407], [-6.085, 4.881, -7.403], [-3.045, 4.878, -7.395], [-9.119, 2.942, -7.124], [-3.036, 2.951, -7.109], [-6.088, 2.96, -7.074], [-7.598, 1.937, -6.831], [-4.564, 1.955, -6.814], [-1.522, 1.947, -6.799], [-1.516, 5.232, -6.246], [-7.606, 5.24, -6.247], [-4.558, 5.228, -6.244], [-7.6, 1.5, -5.037], [-4.557, 1.505, -5.027], [-1.52, 1.499, -5.022], [-1.519, 4.751, -4.484], [-7.596, 4.751, -4.484], [-4.557, 4.751, -4.484], [-9.115, 3.757, -4.196], [-6.076, 3.757, -4.196], [-3.038, 3.757, -4.196], [-9.115, 1.848, -3.866], [-6.076, 1.848, -3.866], [-3.038, 1.848, -3.866], [-1.519, 6.085, -3.178], [-7.596, 6.085, -3.178], [-4.557, 6.085, -3.178], [-7.596, 2.013, -2.462], [-4.557, 2.013, -2.462], [-1.519, 2.013, -2.462], [-7.596, 0.123, -1.775], [-4.557, 0.123, -1.775], [-1.519, 0.123, -1.775], [-9.115, 4.341, -1.445], [-6.076, 4.341, -1.445], [-3.038, 4.341, -1.445], [-7.596, 3.348, -1.156], [-4.557, 3.348, -1.156], [-1.519, 3.348, -1.156], [-9.115, 0.476, -0.616], [-6.076, 0.476, -0.616], [-3.038, 0.476, -0.616], [-7.596, 2.88, 0.616], [-4.557, 2.88, 0.616], [-1.519, 2.88, 0.616], [-9.115, 0.008, 1.156], [-6.076, 0.008, 1.156], [-3.038, 0.008, 1.156], [-9.115, 5.143, 1.445], [-6.076, 5.143, 1.445], [-3.038, 5.143, 1.445], [-9.115, 3.233, 1.775], [-6.076, 3.233, 1.775], [-3.038, 3.233, 1.775], [-9.115, 1.343, 2.462], [-6.076, 1.343, 2.462], [-3.038, 1.343, 2.462], [-7.596, 3.399, 3.178], [-4.557, 3.399, 3.178], [-1.519, 3.399, 3.178], [-7.596, 1.509, 3.866], [-4.557, 1.509, 3.866], [-1.519, 1.509, 3.866], [-9.115, 5.727, 4.196], [-6.076, 5.727, 4.196], [-3.038, 5.727, 4.196], [-7.596, 4.734, 4.484], [-4.557, 4.734, 4.484], [-1.519, 4.734, 4.484], [-9.112, 1.842, 5.05], [-6.079, 1.849, 5.042], [-3.036, 1.847, 5.029], [-7.6, 4.24, 6.251], [-4.567, 4.234, 6.235], [-1.506, 4.249, 6.247], [-3.036, 1.384, 6.802], [-9.111, 1.399, 6.836], [-6.074, 1.414, 6.826], [-1.514, 0.379, 7.121], [-4.564, 0.39, 7.114], [-7.586, 0.406, 7.173], [-3.038, 4.57, 7.373], [-6.081, 4.584, 7.391], [-9.108, 4.584, 7.405], [-3.046, 2.73, 8.085], [-9.116, 2.722, 8.173], [-6.086, 2.728, 8.169], [-4.58, 4.792, 8.746], [-1.47, 4.78, 8.792], [-7.6, 4.774, 8.806], [-4.521, 2.962, 9.548], [-1.452, 2.931, 9.603], [-7.568, 2.99, 9.698], [-1.566, 1.037, 9.88], [-3.086, 0.031, 9.971], [-6.128, 0.06, 9.988], [-4.594, 1.049, 9.883], [-0.064, -0.001, 10.016], [-7.654, 1.072, 10.042], [-2.982, 3.35, 10.618], [-6.0, 3.212, 10.855], [-9.087, 3.118, 10.925], [-4.456, 5.376, 11.619], [-7.672, 5.424, 11.62], [-1.647, 5.73, 11.795], [-8.591, 1.535, 12.561], [-6.059, 4.759, 12.565], [-3.042, 3.626, 12.563], [-9.154, 4.524, 12.649], [-3.644, 1.749, 12.622], [-5.593, 2.232, 12.671], [-2.076, 0.553, 12.867], [-8.847, 3.012, 13.707], [-7.116, 1.861, 13.745], [-1.523, 4.097, 13.737], [-9.522, 6.086, 13.737], [-5.303, 0.739, 13.77], [-3.2, 5.101, 13.816], [-5.831, 3.591, 13.917], [-7.711, 4.914, 13.848], [-5.032, 5.872, 13.913], [-0.658, 1.026, 13.924], [-3.11, 3.113, 14.437], [-3.838, 1.42, 14.834], [-1.163, 2.576, 14.927], [-7.413, 3.429, 14.923], [-6.644, 0.395, 14.95], [-4.533, 4.434, 15.002], [-1.804, 5.594, 15.019], [-7.019, 1.92, 16.035], [-7.76, 4.981, 16.035], [-1.467, 4.04, 16.064], [-4.245, 2.891, 16.074], [-0.698, 1.014, 16.048], [-4.981, 6.032, 16.038], [-6.007, 3.958, 16.118], [-5.219, 0.902, 16.102], [-9.535, 6.064, 16.164], [-3.19, 5.042, 16.169], [-8.818, 2.977, 16.108], [-2.492, 1.949, 16.117], [-9.165, 4.515, 17.23], [-8.411, 1.466, 17.238], [-2.077, 0.436, 17.223], [-6.367, 5.511, 17.213], [-2.858, 3.492, 17.251], [-5.628, 2.444, 17.229], [-8.779, 2.986, 18.315], [-9.535, 6.05, 18.319], [-3.232, 5.025, 18.331], [-6.002, 3.981, 18.32], [-2.458, 1.962, 18.318], [-5.218, 0.92, 18.306], [-7.763, 5.008, 18.395], [-7.008, 1.945, 18.411], [-0.684, 0.944, 18.401], [-4.986, 6.044, 18.399], [-1.445, 4.008, 18.4], [-4.247, 2.976, 18.417], [-1.831, 5.556, 19.484], [-1.05, 2.456, 19.484], [-3.836, 1.446, 19.497], [-6.597, 0.422, 19.48], [-4.639, 4.516, 19.517], [-7.379, 3.472, 19.505], [-1.457, 3.999, 20.515], [-0.626, 0.952, 20.629], [-4.995, 6.059, 20.626], [-7.784, 5.001, 20.562], [-4.273, 2.981, 20.602], [-6.966, 1.972, 20.63], [-9.533, 6.036, 20.641], [-8.755, 2.906, 20.659], [-2.45, 1.976, 20.659], [-5.214, 1.003, 20.678], [-3.235, 5.075, 20.658], [-6.012, 3.995, 20.722]]}}, {"contact_face": "(112)", "contact_strains_percent": [0.9, -0.4], "area_angstrom2": 55.9, "formula": "H63Ga48O80Ti35", "electron_barrier_eV": 0.06, "hole_barrier_eV": 4.13, "interface_energy_J_per_m2": -1.48, "rough_electron_barriers_at_the_semiconductors_upper_and_lower_faces_from_the_field_in_its_middle_eV": [0.27, -0.16], "k_mesh": [4, 4, 1], "largest_force_eV_per_angstrom": 0.119, "relaxation_settled": true, "thickest_mixed_layer_angstrom": 1.1, "contact_atoms": 98, "contact_atoms_over_3.6_angstrom_from_the_semiconductors": 56, "structure_from_the_learned_potential": {"lattice_angstrom": [[4.557, 6.128, 0.0], [-4.557, 6.128, 0.0], [-2.171, 1.268, 37.246]], "species": ["H", "Ti", "Ti", "H", "H", "H", "H", "Ti", "H", "Ti", "H", "H", "H", "H", "H", "H", "H", "H", "Ti", "Ti", "H", "Ti", "H", "Ti", "Ti", "H", "Ti", "H", "H", "H", "Ti", "Ti", "O", "O", "O", "O", "H", "O", "O", "O", "O", "Ga", "Ga", "O", "Ga", "O", "Ga", "Ga", "Ga", "O", "O", "O", "O", "O", "O", "Ga", "Ga", "Ga", "O", "O", "O", "Ga", "Ga", "Ga", "O", "O", "O", "O", "O", "O", "Ga", "Ga", "Ga", "O", "O", "O", "Ga", "Ga", "Ga", "O", "O", "O", "O", "O", "O", "Ga", "Ga", "Ga", "O", "O", "O", "Ga", "Ga", "Ga", "O", "O", "O", "O", "O", "O", "Ga", "Ga", "Ga", "O", "O", "O", "Ga", "Ga", "Ga", "O", "O", "O", "O", "O", "O", "Ga", "Ga", "Ga", "O", "O", "O", "Ga", "Ga", "Ga", "O", "O", "O", "O", "O", "O", "Ga", "Ga", "Ga", "O", "O", "O", "Ga", "Ga", "Ga", "O", "O", "O", "O", "O", "O", "Ga", "Ga", "Ga", "O", "O", "Ga", "O", "Ga", "Ga", "O", "O", "O", "O", "Ti", "O", "O", "Ti", "O", "H", "H", "Ti", "Ti", "H", "H", "H", "H", "Ti", "Ti", "H", "H", "H", "H", "Ti", "H", "Ti", "Ti", "H", "H", "H", "H", "Ti", "H", "H", "Ti", "H", "H", "H", "H", "H", "Ti", "Ti", "Ti", "Ti", "H", "H", "H", "H", "H", "H", "H", "H", "Ti", "Ti", "Ti", "Ti", "H", "H", "H", "H", "H", "H", "H", "H", "Ti", "Ti", "Ti", "Ti", "H", "H", "H", "H"], "cartesian_positions_angstrom": [[1.316, 7.116, -15.664], [-2.124, 8.697, -15.673], [2.439, 8.681, -15.672], [-3.251, 7.155, -15.642], [3.571, 7.137, -15.637], [-0.966, 10.217, -15.642], [-0.989, 7.124, -15.634], [-2.114, 5.595, -15.622], [1.294, 10.209, -15.629], [2.423, 5.584, -15.597], [-0.963, 4.071, -15.556], [1.252, 4.075, -15.538], [-0.894, 8.678, -14.254], [1.22, 8.616, -14.201], [-0.958, 2.608, -14.144], [1.29, 2.631, -14.133], [3.634, 5.628, -14.094], [-3.295, 5.675, -14.091], [0.164, 7.03, -14.093], [0.163, 1.08, -14.088], [-1.019, 5.481, -14.061], [0.168, 10.213, -14.056], [1.332, 5.519, -13.964], [0.134, 4.051, -13.59], [2.377, 8.63, -12.805], [1.4, 10.177, -12.819], [-1.994, 8.738, -12.781], [1.404, 7.048, -12.6], [3.635, 7.223, -12.598], [-3.347, 7.4, -12.571], [2.65, 5.562, -12.502], [-2.319, 5.733, -12.484], [-0.983, 7.142, -12.483], [-0.636, 10.073, -12.08], [-1.2, 4.054, -11.94], [1.395, 3.994, -11.921], [-0.039, 6.567, -11.364], [-2.976, 5.976, -10.712], [2.976, 6.092, -10.656], [0.035, 6.134, -10.489], [1.527, 8.59, -10.433], [-0.067, 9.568, -10.336], [-1.472, 3.449, -10.147], [-1.587, 8.467, -10.123], [1.434, 3.385, -10.111], [-0.036, 2.293, -9.995], [-0.003, 0.38, -9.608], [1.555, 6.581, -9.454], [-1.531, 6.595, -9.438], [-0.013, 10.76, -8.91], [1.5, 4.654, -8.792], [-1.502, 4.67, -8.794], [-3.058, 6.742, -8.177], [3.033, 6.754, -8.158], [0.015, 6.78, -8.108], [3.032, 4.819, -7.43], [-3.039, 4.825, -7.431], [0.004, 4.844, -7.375], [1.528, 9.032, -7.265], [-1.531, 9.029, -7.217], [0.0, 2.917, -7.173], [-3.047, 8.06, -6.805], [3.041, 8.071, -6.805], [0.003, 8.104, -6.788], [-1.532, 5.205, -6.279], [-0.0, 11.292, -6.308], [1.531, 5.206, -6.275], [3.036, 7.608, -5.056], [0.002, 7.621, -5.049], [-3.04, 7.598, -5.055], [-1.519, 4.751, -4.484], [0.0, 10.878, -4.484], [1.519, 4.751, -4.484], [-1.519, 9.885, -4.196], [0.0, 3.757, -4.196], [1.519, 9.885, -4.196], [-1.519, 7.976, -3.866], [0.0, 1.848, -3.866], [1.519, 7.976, -3.866], [-1.519, 6.085, -3.178], [0.0, 12.213, -3.178], [1.519, 6.085, -3.178], [3.038, 8.141, -2.462], [0.0, 8.141, -2.462], [-3.038, 8.141, -2.462], [3.038, 6.251, -1.775], [0.0, 6.251, -1.775], [-3.038, 6.251, -1.775], [3.038, 4.341, -1.445], [0.0, 4.341, -1.445], [-3.038, 4.341, -1.445], [-1.519, 3.348, -1.156], [0.0, 9.476, -1.156], [1.519, 3.348, -1.156], [-1.519, 6.604, -0.616], [0.0, 0.476, -0.616], [1.519, 6.604, -0.616], [-1.519, 2.88, 0.616], [0.0, 9.008, 0.616], [1.519, 2.88, 0.616], [-1.519, 6.136, 1.156], [0.0, 0.008, 1.156], [1.519, 6.136, 1.156], [3.038, 5.143, 1.445], [0.0, 5.143, 1.445], [-3.038, 5.143, 1.445], [-1.519, 9.361, 1.775], [0.0, 3.233, 1.775], [1.519, 9.361, 1.775], [-1.519, 7.471, 2.462], [0.0, 1.343, 2.462], [1.519, 7.471, 2.462], [-1.519, 3.399, 3.178], [0.0, 9.527, 3.178], [1.519, 3.399, 3.178], [3.038, 7.636, 3.866], [0.0, 7.636, 3.866], [-3.038, 7.636, 3.866], [3.038, 5.727, 4.196], [0.0, 5.727, 4.196], [-3.038, 5.727, 4.196], [-1.519, 4.734, 4.484], [0.0, 10.861, 4.484], [1.519, 4.734, 4.484], [-1.511, 7.999, 5.049], [-0.003, 1.884, 5.049], [1.515, 8.009, 5.045], [-1.525, 4.311, 6.296], [0.003, 10.406, 6.284], [1.521, 4.301, 6.287], [1.519, 7.523, 6.78], [-1.511, 7.505, 6.785], [-0.004, 1.437, 6.808], [-3.045, 6.585, 7.17], [3.036, 6.582, 7.183], [0.012, 6.564, 7.258], [3.046, 4.669, 7.406], [-3.048, 4.695, 7.422], [0.003, 4.619, 7.428], [-1.525, 8.828, 8.124], [1.523, 8.85, 8.132], [0.005, 2.741, 8.151], [-0.016, 11.004, 8.814], [1.575, 4.773, 8.847], [-1.545, 4.828, 8.858], [-0.002, 9.021, 9.325], [-1.548, 2.945, 9.524], [1.568, 2.874, 9.578], [-3.029, 7.095, 10.058], [3.044, 7.198, 10.058], [1.594, 6.09, 10.106], [0.04, 7.088, 10.218], [-1.529, 6.052, 10.252], [-0.02, 12.241, 10.256], [-0.031, 3.408, 10.595], [1.395, 9.574, 10.636], [-1.333, 9.408, 10.65], [1.501, 5.403, 11.89], [0.072, 9.636, 11.965], [-0.281, 11.513, 11.982], [-1.258, 5.464, 12.031], [0.347, 3.828, 12.378], [1.311, 2.328, 12.443], [-0.938, 8.139, 12.458], [1.391, 8.152, 12.459], [0.197, 6.747, 12.694], [2.802, 5.46, 13.529], [1.328, 9.951, 13.73], [-0.891, 9.9, 13.754], [3.727, 7.09, 13.808], [-0.862, 3.678, 13.866], [-2.125, 8.398, 13.912], [-1.993, 5.285, 13.927], [-3.132, 6.769, 13.952], [1.537, 4.006, 13.996], [1.444, 6.775, 14.051], [-0.952, 6.856, 14.106], [2.409, 8.398, 14.069], [3.661, 5.381, 15.318], [0.221, 9.971, 15.384], [0.257, 0.76, 15.437], [-3.166, 5.33, 15.451], [1.436, 5.374, 15.454], [-0.911, 5.32, 15.478], [1.377, 2.304, 15.478], [0.294, 3.854, 15.474], [-0.88, 8.42, 15.492], [-0.884, 2.31, 15.505], [0.253, 6.854, 15.561], [1.345, 8.431, 15.549], [-0.867, 9.964, 16.962], [3.691, 6.905, 16.998], [-0.877, 3.829, 16.998], [-0.904, 6.876, 17.054], [2.562, 5.371, 16.956], [2.537, 8.433, 17.032], [-2.042, 5.347, 17.013], [-2.016, 8.429, 17.011], [1.368, 9.954, 16.965], [-3.167, 6.886, 16.998], [1.423, 3.838, 17.001], [1.421, 6.892, 17.051], [1.418, 5.359, 18.518], [1.392, 8.42, 18.557], [-3.156, 5.353, 18.564], [1.397, 2.292, 18.541], [0.26, 6.881, 18.571], [0.259, 9.955, 18.514], [0.264, 0.76, 18.547], [0.265, 3.831, 18.526], [3.685, 5.359, 18.521], [-0.866, 2.295, 18.551], [-0.889, 5.351, 18.56], [-0.87, 8.416, 18.543], [-0.874, 6.87, 20.103], [-0.882, 9.944, 20.049], [3.684, 6.885, 20.082], [-0.884, 3.822, 20.059], [-2.015, 8.404, 20.08], [2.543, 5.354, 20.073], [2.541, 8.415, 20.085], [-2.017, 5.35, 20.14], [1.397, 6.882, 20.099], [1.409, 9.946, 20.057], [-3.155, 6.874, 20.09], [1.414, 3.817, 20.055]]}, "structure_relaxed_in_r2scan": {"lattice_angstrom": [[4.557, 6.128, 0.0], [-4.557, 6.128, 0.0], [-2.196, 1.295, 37.198]], "species": ["H", "Ti", "Ti", "H", "H", "H", "H", "Ti", "H", "Ti", "H", "H", "H", "H", "H", "H", "H", "H", "Ti", "Ti", "H", "Ti", "H", "Ti", "Ti", "H", "Ti", "H", "H", "H", "Ti", "Ti", "O", "O", "O", "O", "H", "O", "O", "O", "O", "Ga", "Ga", "O", "Ga", "O", "Ga", "Ga", "Ga", "O", "O", "O", "O", "O", "O", "Ga", "Ga", "Ga", "O", "O", "O", "Ga", "Ga", "Ga", "O", "O", "O", "O", "O", "O", "Ga", "Ga", "Ga", "O", "O", "O", "Ga", "Ga", "Ga", "O", "O", "O", "O", "O", "O", "Ga", "Ga", "Ga", "O", "O", "O", "Ga", "Ga", "Ga", "O", "O", "O", "O", "O", "O", "Ga", "Ga", "Ga", "O", "O", "O", "Ga", "Ga", "Ga", "O", "O", "O", "O", "O", "O", "Ga", "Ga", "Ga", "O", "O", "O", "Ga", "Ga", "Ga", "O", "O", "O", "O", "O", "O", "Ga", "Ga", "Ga", "O", "O", "O", "Ga", "Ga", "Ga", "O", "O", "O", "O", "O", "O", "Ga", "Ga", "Ga", "O", "O", "Ga", "O", "Ga", "Ga", "O", "O", "O", "O", "Ti", "O", "O", "Ti", "O", "H", "H", "Ti", "Ti", "H", "H", "H", "H", "Ti", "Ti", "H", "H", "H", "H", "Ti", "H", "Ti", "Ti", "H", "H", "H", "H", "Ti", "H", "H", "Ti", "H", "H", "H", "H", "H", "Ti", "Ti", "Ti", "Ti", "H", "H", "H", "H", "H", "H", "H", "H", "Ti", "Ti", "Ti", "Ti", "H", "H", "H", "H", "H", "H", "H", "H", "Ti", "Ti", "Ti", "Ti", "H", "H", "H", "H"], "cartesian_positions_angstrom": [[1.321, 7.108, -15.622], [-2.105, 8.692, -15.662], [2.458, 8.681, -15.636], [-3.237, 7.152, -15.654], [3.587, 7.132, -15.658], [-0.932, 10.202, -15.623], [-0.956, 7.126, -15.626], [-2.1, 5.603, -15.623], [1.308, 10.204, -15.613], [2.448, 5.571, -15.606], [-0.948, 4.079, -15.574], [1.281, 4.075, -15.568], [-0.878, 8.656, -14.231], [1.228, 8.613, -14.169], [-0.929, 2.584, -14.137], [1.273, 2.595, -14.144], [3.624, 5.598, -14.075], [-3.281, 5.632, -14.121], [0.138, 7.019, -14.028], [0.161, 1.031, -14.104], [-1.028, 5.515, -14.036], [0.188, 10.207, -13.983], [1.369, 5.542, -13.965], [0.17, 4.071, -13.72], [2.415, 8.629, -12.814], [1.345, 10.151, -12.687], [-2.012, 8.697, -12.814], [1.431, 7.058, -12.569], [3.653, 7.21, -12.607], [-3.312, 7.296, -12.63], [2.644, 5.57, -12.497], [-2.261, 5.681, -12.57], [-1.0, 7.167, -12.396], [-0.694, 10.041, -12.03], [-1.225, 4.038, -11.9], [1.408, 3.972, -11.94], [-0.069, 6.561, -11.33], [-2.939, 5.995, -10.66], [2.977, 6.133, -10.633], [0.039, 6.142, -10.444], [1.516, 8.579, -10.298], [-0.083, 9.556, -10.317], [-1.477, 3.456, -10.128], [-1.587, 8.488, -9.964], [1.44, 3.408, -10.138], [-0.027, 2.311, -9.933], [0.036, 0.376, -9.676], [1.564, 6.614, -9.449], [-1.549, 6.596, -9.446], [-0.018, 10.773, -8.872], [1.503, 4.658, -8.77], [-1.497, 4.66, -8.743], [-3.051, 6.739, -8.12], [3.016, 6.762, -8.116], [0.011, 6.782, -8.061], [3.035, 4.843, -7.448], [-3.043, 4.848, -7.431], [0.006, 4.863, -7.385], [1.524, 9.059, -7.177], [-1.531, 9.064, -7.116], [0.0, 2.938, -7.096], [-3.046, 8.071, -6.806], [3.041, 8.08, -6.803], [-0.002, 8.112, -6.781], [-1.531, 5.217, -6.251], [-0.004, 11.312, -6.281], [1.531, 5.215, -6.253], [3.035, 7.626, -5.03], [0.003, 7.635, -5.021], [-3.04, 7.616, -5.03], [-1.519, 4.751, -4.484], [0.0, 10.878, -4.484], [1.519, 4.751, -4.484], [-1.519, 9.885, -4.196], [0.0, 3.757, -4.196], [1.519, 9.885, -4.196], [-1.519, 7.976, -3.866], [0.0, 1.848, -3.866], [1.519, 7.976, -3.866], [-1.519, 6.085, -3.178], [0.0, 12.213, -3.178], [1.519, 6.085, -3.178], [3.038, 8.141, -2.462], [0.0, 8.141, -2.462], [-3.038, 8.141, -2.462], [3.038, 6.251, -1.775], [0.0, 6.251, -1.775], [-3.038, 6.251, -1.775], [3.038, 4.341, -1.445], [0.0, 4.341, -1.445], [-3.038, 4.341, -1.445], [-1.519, 3.348, -1.156], [0.0, 9.476, -1.156], [1.519, 3.348, -1.156], [-1.519, 6.604, -0.616], [0.0, 0.476, -0.616], [1.519, 6.604, -0.616], [-1.519, 2.88, 0.616], [0.0, 9.008, 0.616], [1.519, 2.88, 0.616], [-1.519, 6.136, 1.156], [0.0, 0.008, 1.156], [1.519, 6.136, 1.156], [3.038, 5.143, 1.445], [0.0, 5.143, 1.445], [-3.038, 5.143, 1.445], [-1.519, 9.361, 1.775], [0.0, 3.233, 1.775], [1.519, 9.361, 1.775], [-1.519, 7.471, 2.462], [0.0, 1.343, 2.462], [1.519, 7.471, 2.462], [-1.519, 3.399, 3.178], [0.0, 9.527, 3.178], [1.519, 3.399, 3.178], [3.038, 7.636, 3.866], [0.0, 7.636, 3.866], [-3.038, 7.636, 3.866], [3.038, 5.727, 4.196], [0.0, 5.727, 4.196], [-3.038, 5.727, 4.196], [-1.519, 4.734, 4.484], [0.0, 10.861, 4.484], [1.519, 4.734, 4.484], [-1.511, 7.98, 5.018], [-0.003, 1.864, 5.019], [1.514, 7.987, 5.016], [-1.523, 4.289, 6.264], [0.003, 10.384, 6.25], [1.522, 4.272, 6.256], [1.519, 7.512, 6.779], [-1.513, 7.497, 6.784], [-0.007, 1.421, 6.807], [-3.046, 6.554, 7.075], [3.035, 6.544, 7.09], [0.01, 6.531, 7.169], [3.046, 4.634, 7.414], [-3.046, 4.67, 7.426], [0.005, 4.584, 7.441], [-1.51, 8.822, 8.084], [1.517, 8.844, 8.086], [-0.01, 2.726, 8.109], [-0.008, 11.004, 8.763], [1.567, 4.767, 8.802], [-1.54, 4.823, 8.815], [0.005, 9.008, 9.342], [-1.559, 2.935, 9.552], [1.588, 2.866, 9.645], [-3.017, 7.064, 9.97], [3.048, 7.162, 9.979], [1.595, 6.061, 10.105], [0.049, 7.078, 10.152], [-1.512, 6.04, 10.236], [-0.012, 12.228, 10.237], [-0.027, 3.392, 10.556], [1.39, 9.532, 10.588], [-1.333, 9.407, 10.609], [1.486, 5.394, 11.863], [0.091, 9.688, 12.049], [-0.24, 11.527, 11.955], [-1.218, 5.483, 12.001], [0.367, 3.824, 12.4], [1.314, 2.3, 12.354], [-0.876, 8.164, 12.5], [1.417, 8.159, 12.46], [0.23, 6.75, 12.697], [2.724, 5.447, 13.639], [1.305, 9.981, 13.691], [-0.934, 9.903, 13.742], [3.695, 7.088, 13.822], [-0.881, 3.731, 13.826], [-2.193, 8.406, 13.86], [-2.027, 5.292, 13.882], [-3.172, 6.759, 13.914], [1.479, 3.966, 13.946], [1.458, 6.825, 14.034], [-0.977, 6.861, 14.06], [2.406, 8.463, 14.047], [3.692, 5.396, 15.311], [0.212, 9.986, 15.359], [0.258, 0.786, 15.392], [-3.183, 5.354, 15.419], [1.46, 5.385, 15.43], [-0.932, 5.348, 15.444], [1.364, 2.327, 15.451], [0.276, 3.894, 15.42], [-0.888, 8.423, 15.458], [-0.878, 2.34, 15.463], [0.245, 6.857, 15.528], [1.333, 8.443, 15.515], [-0.871, 9.974, 16.946], [3.696, 6.926, 16.972], [-0.877, 3.854, 16.98], [-0.92, 6.901, 17.01], [2.578, 5.39, 16.935], [2.545, 8.462, 17.007], [-2.049, 5.362, 16.979], [-2.026, 8.45, 16.971], [1.36, 9.974, 16.957], [-3.168, 6.912, 16.967], [1.42, 3.863, 16.957], [1.434, 6.91, 17.003], [1.434, 5.38, 18.496], [1.381, 8.44, 18.511], [-3.156, 5.378, 18.525], [1.406, 2.321, 18.51], [0.262, 6.889, 18.511], [0.26, 9.983, 18.514], [0.277, 0.785, 18.518], [0.276, 3.868, 18.5], [3.689, 5.386, 18.504], [-0.851, 2.324, 18.512], [-0.894, 5.374, 18.515], [-0.873, 8.437, 18.506], [-0.878, 6.898, 20.061], [-0.891, 9.963, 20.045], [3.678, 6.912, 20.045], [-0.894, 3.849, 20.031], [-2.006, 8.424, 20.048], [2.548, 5.377, 20.053], [2.539, 8.441, 20.02], [-2.018, 5.378, 20.085], [1.406, 6.904, 20.054], [1.416, 9.973, 20.044], [-3.146, 6.906, 20.054], [1.428, 3.839, 20.036]]}}, {"contact_face": "(112)", "contact_strains_percent": [0.9, -0.4], "area_angstrom2": 55.9, "formula": "H65Ga48O77Ti36", "electron_barrier_eV": 0.08, "hole_barrier_eV": 4.1, "interface_energy_J_per_m2": -0.47, "rough_electron_barriers_at_the_semiconductors_upper_and_lower_faces_from_the_field_in_its_middle_eV": [-0.12, 0.28], "k_mesh": [4, 4, 1], "largest_force_eV_per_angstrom": 0.061, "relaxation_settled": true, "thickest_mixed_layer_angstrom": 0.2, "contact_atoms": 101, "contact_atoms_over_3.6_angstrom_from_the_semiconductors": 58, "structure_from_the_learned_potential": {"lattice_angstrom": [[4.557, 6.128, 0.0], [-4.557, 6.128, 0.0], [-0.233, -4.802, 37.128]], "species": ["Ti", "H", "H", "Ti", "H", "Ti", "H", "H", "H", "H", "H", "Ti", "H", "H", "H", "H", "Ti", "Ti", "H", "H", "H", "H", "Ti", "Ti", "Ti", "Ti", "H", "H", "H", "H", "H", "H", "Ti", "Ti", "O", "O", "O", "O", "O", "O", "Ga", "Ga", "Ga", "O", "O", "Ga", "Ga", "Ga", "O", "O", "O", "O", "O", "O", "Ga", "Ga", "Ga", "O", "O", "O", "Ga", "Ga", "Ga", "O", "O", "O", "O", "O", "O", "Ga", "Ga", "Ga", "O", "O", "O", "Ga", "Ga", "Ga", "O", "O", "O", "O", "O", "O", "Ga", "Ga", "Ga", "O", "O", "O", "Ga", "Ga", "Ga", "O", "O", "O", "O", "O", "O", "Ga", "Ga", "Ga", "O", "O", "O", "Ga", "Ga", "Ga", "O", "O", "O", "O", "O", "O", "Ga", "Ga", "Ga", "O", "O", "O", "Ga", "Ga", "Ga", "O", "O", "O", "O", "O", "O", "Ga", "Ga", "Ga", "O", "O", "O", "Ga", "Ga", "Ga", "O", "O", "O", "O", "O", "O", "Ga", "Ga", "Ga", "Ga", "O", "O", "Ga", "O", "Ga", "O", "O", "O", "O", "O", "Ti", "Ti", "O", "H", "H", "H", "Ti", "Ti", "Ti", "H", "H", "H", "H", "H", "Ti", "Ti", "Ti", "H", "H", "H", "H", "Ti", "Ti", "H", "H", "H", "H", "H", "Ti", "H", "Ti", "H", "Ti", "Ti", "Ti", "Ti", "H", "H", "H", "H", "H", "H", "H", "H", "Ti", "Ti", "Ti", "Ti", "H", "H", "H", "H", "H", "H", "H", "H", "Ti", "Ti", "Ti", "Ti", "H", "H", "H", "H", "H", "H", "H", "H"], "cartesian_positions_angstrom": [[-1.514, 8.798, -15.577], [-2.641, 7.247, -15.544], [-0.387, 7.246, -15.548], [-1.517, 2.664, -15.549], [1.908, 7.237, -15.54], [3.043, 5.703, -15.534], [-0.38, 1.112, -15.54], [1.879, 4.192, -15.501], [-0.345, 10.32, -15.503], [-2.668, 4.192, -15.481], [-0.365, 4.192, -15.48], [-1.518, 5.713, -15.455], [-0.343, 8.778, -14.087], [1.869, 2.652, -14.092], [1.829, 8.764, -14.071], [-0.305, 2.634, -14.065], [0.78, 1.075, -14.005], [0.742, 7.202, -14.005], [4.184, 5.689, -13.976], [1.898, 5.687, -13.979], [-2.634, 5.709, -13.858], [-0.401, 5.71, -13.856], [0.753, 4.185, -13.877], [0.766, 10.313, -13.878], [-1.52, 2.635, -12.698], [-1.521, 8.823, -12.676], [-0.375, 1.093, -12.526], [1.889, 7.22, -12.522], [-0.502, 4.146, -12.511], [-0.404, 7.354, -12.501], [-2.543, 4.143, -12.51], [-2.645, 7.36, -12.49], [3.037, 5.629, -12.445], [-1.524, 5.723, -12.018], [1.725, 4.07, -11.986], [-0.212, 10.198, -11.987], [-0.162, 6.043, -10.652], [-2.883, 6.043, -10.65], [3.037, 6.127, -10.636], [-1.519, 8.507, -10.274], [-1.516, 3.497, -10.219], [1.474, 3.413, -10.204], [0.047, 9.542, -10.205], [1.511, 8.453, -10.047], [0.01, 2.324, -10.04], [0.044, 0.436, -9.556], [1.471, 6.564, -9.559], [-1.521, 6.581, -9.372], [1.492, 4.676, -8.865], [0.025, 10.803, -8.865], [-1.521, 4.615, -8.718], [3.038, 6.734, -8.155], [-3.04, 6.772, -8.142], [0.002, 6.773, -8.143], [3.038, 4.858, -7.442], [-0.013, 4.811, -7.396], [-3.027, 4.811, -7.396], [-1.52, 9.044, -7.255], [-0.002, 2.905, -7.156], [1.52, 9.032, -7.157], [3.038, 8.043, -6.814], [-3.035, 8.09, -6.791], [-0.005, 8.091, -6.791], [-1.52, 5.236, -6.257], [0.0, 11.311, -6.29], [1.518, 5.183, -6.291], [3.038, 7.598, -5.048], [-0.006, 7.612, -5.046], [-3.033, 7.611, -5.046], [-1.519, 4.751, -4.484], [0.0, 10.878, -4.484], [1.519, 4.751, -4.484], [-1.519, 9.885, -4.196], [0.0, 3.757, -4.196], [1.519, 9.885, -4.196], [-1.519, 7.976, -3.866], [0.0, 1.848, -3.866], [1.519, 7.976, -3.866], [-1.519, 6.085, -3.178], [0.0, 12.213, -3.178], [1.519, 6.085, -3.178], [3.038, 8.141, -2.462], [0.0, 8.141, -2.462], [-3.038, 8.141, -2.462], [3.038, 6.251, -1.775], [0.0, 6.251, -1.775], [-3.038, 6.251, -1.775], [3.038, 4.341, -1.445], [0.0, 4.341, -1.445], [-3.038, 4.341, -1.445], [-1.519, 3.348, -1.156], [0.0, 9.476, -1.156], [1.519, 3.348, -1.156], [-1.519, 6.604, -0.616], [0.0, 0.476, -0.616], [1.519, 6.604, -0.616], [-1.519, 2.88, 0.616], [0.0, 9.008, 0.616], [1.519, 2.88, 0.616], [-1.519, 6.136, 1.156], [0.0, 0.008, 1.156], [1.519, 6.136, 1.156], [3.038, 5.143, 1.445], [0.0, 5.143, 1.445], [-3.038, 5.143, 1.445], [-1.519, 9.361, 1.775], [0.0, 3.233, 1.775], [1.519, 9.361, 1.775], [-1.519, 7.471, 2.462], [0.0, 1.343, 2.462], [1.519, 7.471, 2.462], [-1.519, 3.399, 3.178], [0.0, 9.527, 3.178], [1.519, 3.399, 3.178], [3.038, 7.636, 3.866], [0.0, 7.636, 3.866], [-3.038, 7.636, 3.866], [3.038, 5.727, 4.196], [0.0, 5.727, 4.196], [-3.038, 5.727, 4.196], [-1.519, 4.734, 4.484], [0.0, 10.861, 4.484], [1.519, 4.734, 4.484], [-1.521, 8.011, 5.063], [0.004, 1.876, 5.043], [1.517, 7.994, 5.054], [-1.515, 4.222, 6.241], [-0.022, 10.448, 6.307], [1.538, 4.324, 6.305], [0.017, 1.388, 6.779], [1.512, 7.507, 6.798], [-1.522, 7.594, 6.832], [-0.019, 6.581, 7.196], [3.049, 6.593, 7.227], [-3.026, 6.578, 7.208], [-3.039, 4.654, 7.361], [0.002, 4.662, 7.368], [3.035, 4.682, 7.506], [0.056, 2.701, 8.134], [1.49, 8.842, 8.137], [-1.521, 8.888, 8.205], [-1.534, 4.814, 8.632], [1.543, 4.882, 8.912], [0.005, 10.962, 8.927], [-1.512, 2.837, 9.338], [1.467, 3.019, 9.562], [0.062, 9.07, 9.57], [-1.384, 5.876, 10.064], [3.057, 7.148, 10.133], [-0.006, 7.159, 10.181], [-4.491, 6.121, 10.265], [-2.887, 7.071, 10.319], [1.508, 5.977, 10.501], [-0.178, 3.636, 10.512], [1.7, 9.65, 10.614], [-1.533, 9.29, 10.755], [-1.229, 5.595, 11.994], [-0.235, 11.645, 12.036], [-1.544, 3.605, 12.042], [-1.538, 7.627, 12.081], [-0.445, 2.117, 12.358], [1.737, 8.316, 12.447], [-0.292, 8.895, 12.467], [1.699, 2.677, 12.486], [2.871, 4.12, 12.542], [2.879, 6.847, 12.657], [0.361, 5.568, 13.603], [-2.787, 7.06, 13.647], [-2.772, 3.985, 13.698], [-0.607, 7.206, 13.756], [-0.596, 3.958, 13.807], [1.606, 4.094, 13.92], [0.597, 2.447, 13.928], [-3.96, 5.488, 13.934], [0.65, 8.599, 13.961], [1.628, 6.96, 14.015], [-0.543, 10.127, 14.026], [-0.54, 0.815, 14.138], [-0.568, 5.544, 15.294], [-1.721, 7.077, 15.366], [-1.699, 3.986, 15.379], [1.607, 5.519, 15.405], [-0.597, 2.429, 15.456], [-0.577, 8.612, 15.45], [4.006, 5.489, 15.466], [-2.817, 5.524, 15.435], [2.789, 4.009, 15.484], [1.711, 2.455, 15.49], [2.809, 7.002, 15.541], [1.732, 8.572, 15.506], [0.505, 5.526, 16.94], [0.54, 2.448, 16.994], [-3.989, 5.514, 16.991], [0.537, 8.591, 16.996], [-2.847, 7.049, 16.957], [-2.85, 3.982, 16.952], [1.647, 7.045, 17.034], [1.649, 3.998, 17.004], [-0.625, 7.063, 16.946], [-0.61, 3.982, 16.951], [-0.58, 0.904, 17.034], [-0.596, 10.124, 16.996], [2.808, 3.997, 18.521], [-1.739, 7.052, 18.518], [-1.739, 3.989, 18.503], [2.808, 7.043, 18.557], [-0.596, 5.522, 18.517], [-0.61, 2.449, 18.525], [3.962, 5.518, 18.531], [-0.609, 8.589, 18.524], [1.651, 5.52, 18.513], [1.683, 2.453, 18.524], [-2.875, 5.52, 18.539], [1.682, 8.582, 18.53], [0.534, 8.58, 20.062], [0.538, 5.524, 20.082], [0.531, 2.449, 20.059], [-4.03, 5.524, 20.088], [1.665, 3.988, 20.054], [-2.882, 7.048, 20.06], [-2.893, 3.988, 20.037], [1.683, 7.049, 20.102], [-0.602, 10.115, 20.057], [-0.604, 7.049, 20.064], [-0.593, 3.987, 20.04], [-0.619, 0.92, 20.103]]}, "structure_relaxed_in_r2scan": {"lattice_angstrom": [[4.557, 6.128, 0.0], [-4.557, 6.128, 0.0], [-0.244, -4.851, 37.117]], "species": ["Ti", "H", "H", "Ti", "H", "Ti", "H", "H", "H", "H", "H", "Ti", "H", "H", "H", "H", "Ti", "Ti", "H", "H", "H", "H", "Ti", "Ti", "Ti", "Ti", "H", "H", "H", "H", "H", "H", "Ti", "Ti", "O", "O", "O", "O", "O", "O", "Ga", "Ga", "Ga", "O", "O", "Ga", "Ga", "Ga", "O", "O", "O", "O", "O", "O", "Ga", "Ga", "Ga", "O", "O", "O", "Ga", "Ga", "Ga", "O", "O", "O", "O", "O", "O", "Ga", "Ga", "Ga", "O", "O", "O", "Ga", "Ga", "Ga", "O", "O", "O", "O", "O", "O", "Ga", "Ga", "Ga", "O", "O", "O", "Ga", "Ga", "Ga", "O", "O", "O", "O", "O", "O", "Ga", "Ga", "Ga", "O", "O", "O", "Ga", "Ga", "Ga", "O", "O", "O", "O", "O", "O", "Ga", "Ga", "Ga", "O", "O", "O", "Ga", "Ga", "Ga", "O", "O", "O", "O", "O", "O", "Ga", "Ga", "Ga", "O", "O", "O", "Ga", "Ga", "Ga", "O", "O", "O", "O", "O", "O", "Ga", "Ga", "Ga", "Ga", "O", "O", "Ga", "O", "Ga", "O", "O", "O", "O", "O", "Ti", "Ti", "O", "H", "H", "H", "Ti", "Ti", "Ti", "H", "H", "H", "H", "H", "Ti", "Ti", "Ti", "H", "H", "H", "H", "Ti", "Ti", "H", "H", "H", "H", "H", "Ti", "H", "Ti", "H", "Ti", "Ti", "Ti", "Ti", "H", "H", "H", "H", "H", "H", "H", "H", "Ti", "Ti", "Ti", "Ti", "H", "H", "H", "H", "H", "H", "H", "H", "Ti", "Ti", "Ti", "Ti", "H", "H", "H", "H", "H", "H", "H", "H"], "cartesian_positions_angstrom": [[-1.518, 8.802, -15.566], [-2.652, 7.252, -15.532], [-0.383, 7.251, -15.533], [-1.518, 2.663, -15.564], [1.897, 7.242, -15.544], [3.039, 5.703, -15.53], [-0.374, 1.115, -15.546], [1.872, 4.191, -15.504], [-0.348, 10.318, -15.503], [-2.662, 4.193, -15.483], [-0.374, 4.193, -15.486], [-1.519, 5.718, -15.474], [-0.339, 8.76, -14.061], [1.859, 2.633, -14.062], [1.841, 8.753, -14.069], [-0.321, 2.626, -14.069], [0.762, 1.052, -13.972], [0.757, 7.179, -13.973], [4.165, 5.676, -13.954], [1.912, 5.675, -13.954], [-2.636, 5.691, -13.846], [-0.402, 5.692, -13.846], [0.761, 4.18, -13.84], [0.757, 10.307, -13.84], [-1.519, 2.591, -12.716], [-1.519, 8.756, -12.67], [-0.347, 1.085, -12.484], [1.867, 7.212, -12.484], [-0.481, 4.117, -12.486], [-0.407, 7.303, -12.514], [-2.557, 4.117, -12.486], [-2.63, 7.303, -12.514], [3.039, 5.638, -12.428], [-1.519, 5.66, -12.126], [1.772, 4.061, -11.977], [-0.252, 10.189, -11.976], [-0.156, 6.052, -10.622], [-2.882, 6.051, -10.622], [3.038, 6.176, -10.622], [-1.519, 8.511, -10.24], [-1.519, 3.495, -10.202], [1.477, 3.43, -10.21], [0.043, 9.558, -10.21], [1.495, 8.464, -9.998], [0.025, 2.336, -9.997], [0.076, 0.44, -9.591], [1.443, 6.568, -9.591], [-1.519, 6.582, -9.403], [1.504, 4.682, -8.84], [0.015, 10.81, -8.84], [-1.519, 4.616, -8.681], [3.038, 6.746, -8.13], [-3.03, 6.772, -8.107], [-0.008, 6.772, -8.107], [3.038, 4.885, -7.458], [-0.012, 4.836, -7.402], [-3.026, 4.836, -7.402], [-1.519, 9.07, -7.189], [-0.001, 2.93, -7.086], [1.52, 9.058, -7.087], [3.038, 8.054, -6.819], [-3.035, 8.097, -6.794], [-0.004, 8.097, -6.794], [-1.519, 5.253, -6.229], [-0.0, 11.323, -6.268], [1.52, 5.196, -6.268], [3.038, 7.618, -5.025], [-0.006, 7.632, -5.022], [-3.033, 7.633, -5.022], [-1.519, 4.751, -4.484], [0.0, 10.878, -4.484], [1.519, 4.751, -4.484], [-1.519, 9.885, -4.196], [0.0, 3.757, -4.196], [1.519, 9.885, -4.196], [-1.519, 7.976, -3.866], [0.0, 1.848, -3.866], [1.519, 7.976, -3.866], [-1.519, 6.085, -3.178], [0.0, 12.213, -3.178], [1.519, 6.085, -3.178], [3.038, 8.141, -2.462], [0.0, 8.141, -2.462], [-3.038, 8.141, -2.462], [3.038, 6.251, -1.775], [0.0, 6.251, -1.775], [-3.038, 6.251, -1.775], [3.038, 4.341, -1.445], [0.0, 4.341, -1.445], [-3.038, 4.341, -1.445], [-1.519, 3.348, -1.156], [0.0, 9.476, -1.156], [1.519, 3.348, -1.156], [-1.519, 6.604, -0.616], [0.0, 0.476, -0.616], [1.519, 6.604, -0.616], [-1.519, 2.88, 0.616], [0.0, 9.008, 0.616], [1.519, 2.88, 0.616], [-1.519, 6.136, 1.156], [0.0, 0.008, 1.156], [1.519, 6.136, 1.156], [3.038, 5.143, 1.445], [0.0, 5.143, 1.445], [-3.038, 5.143, 1.445], [-1.519, 9.361, 1.775], [0.0, 3.233, 1.775], [1.519, 9.361, 1.775], [-1.519, 7.471, 2.462], [0.0, 1.343, 2.462], [1.519, 7.471, 2.462], [-1.519, 3.399, 3.178], [0.0, 9.527, 3.178], [1.519, 3.399, 3.178], [3.038, 7.636, 3.866], [0.0, 7.636, 3.866], [-3.038, 7.636, 3.866], [3.038, 5.727, 4.196], [0.0, 5.727, 4.196], [-3.038, 5.727, 4.196], [-1.519, 4.734, 4.484], [0.0, 10.861, 4.484], [1.519, 4.734, 4.484], [-1.52, 7.992, 5.038], [0.004, 1.861, 5.014], [1.518, 7.984, 5.028], [-1.51, 4.222, 6.225], [-0.013, 10.438, 6.285], [1.54, 4.299, 6.271], [0.014, 1.392, 6.775], [1.518, 7.515, 6.8], [-1.518, 7.585, 6.835], [-0.01, 6.568, 7.124], [3.051, 6.564, 7.13], [-3.027, 6.567, 7.14], [-3.036, 4.642, 7.377], [0.021, 4.649, 7.384], [3.036, 4.662, 7.508], [0.05, 2.706, 8.093], [1.506, 8.849, 8.11], [-1.512, 8.883, 8.175], [-1.528, 4.837, 8.615], [1.545, 4.867, 8.849], [0.019, 10.954, 8.9], [-1.5, 2.831, 9.369], [1.461, 3.021, 9.571], [0.086, 9.07, 9.597], [-1.378, 5.873, 10.073], [3.067, 7.126, 10.003], [-0.006, 7.157, 10.136], [-4.499, 6.127, 10.261], [-2.89, 7.068, 10.263], [1.528, 5.989, 10.499], [-0.157, 3.638, 10.475], [1.712, 9.615, 10.609], [-1.531, 9.286, 10.734], [-1.244, 5.614, 11.978], [-0.274, 11.652, 12.019], [-1.541, 3.615, 12.143], [-1.491, 7.65, 12.076], [-0.454, 2.091, 12.302], [1.78, 8.331, 12.509], [-0.232, 8.893, 12.434], [1.731, 2.666, 12.496], [2.87, 4.107, 12.561], [2.885, 6.853, 12.72], [0.33, 5.57, 13.624], [-2.779, 7.058, 13.662], [-2.789, 4.003, 13.684], [-0.634, 7.201, 13.782], [-0.608, 3.942, 13.828], [1.604, 4.121, 13.915], [0.576, 2.459, 13.903], [-3.962, 5.49, 13.921], [0.635, 8.593, 13.954], [1.592, 6.952, 14.015], [-0.537, 10.132, 14.027], [-0.504, 0.852, 14.151], [-0.597, 5.547, 15.323], [-1.73, 7.085, 15.393], [-1.717, 3.999, 15.391], [1.595, 5.529, 15.441], [-0.597, 2.452, 15.469], [-0.588, 8.615, 15.463], [4.023, 5.511, 15.478], [-2.832, 5.533, 15.428], [2.79, 4.05, 15.487], [1.699, 2.479, 15.472], [2.807, 6.997, 15.554], [1.727, 8.576, 15.5], [0.49, 5.529, 16.962], [0.536, 2.459, 17.002], [-3.985, 5.521, 16.998], [0.531, 8.594, 16.998], [-2.858, 7.061, 16.967], [-2.854, 3.985, 16.968], [1.628, 7.048, 17.024], [1.635, 4.004, 16.992], [-0.63, 7.067, 16.961], [-0.623, 3.987, 16.965], [-0.573, 0.917, 17.028], [-0.594, 10.126, 16.998], [2.8, 3.998, 18.518], [-1.75, 7.046, 18.529], [-1.75, 3.987, 18.527], [2.801, 7.032, 18.539], [-0.614, 5.515, 18.525], [-0.621, 2.444, 18.519], [3.959, 5.512, 18.524], [-0.621, 8.581, 18.519], [1.64, 5.515, 18.52], [1.673, 2.45, 18.527], [-2.882, 5.514, 18.537], [1.676, 8.575, 18.524], [0.522, 8.551, 20.046], [0.526, 5.501, 20.078], [0.517, 2.419, 20.046], [-4.044, 5.501, 20.075], [1.638, 3.96, 20.045], [-2.9, 7.023, 20.062], [-2.914, 3.963, 20.048], [1.666, 7.024, 20.083], [-0.6, 10.089, 20.048], [-0.613, 7.024, 20.064], [-0.598, 3.963, 20.052], [-0.628, 0.895, 20.086]]}}], "notes_on_the_results": {"notes": ["in cells 1, 2 and 3 one or more of the contact's atoms have at least four O neighbours, as in their oxide, which the mixed layer's thickness can miss; the barrier is that of this reacted interface", "in cells 1, 2 and 3 the two interfaces together hold much more O than the semiconductor's formula gives, as the search could add and remove atoms; a real contact with less O to draw on could have another barrier", "at electron barriers under 0.31 eV the Fermi level is inside r²SCAN's own conduction band, whose electrons may hold the barrier up", "a negative interface energy may mean that the two crystals gain by reacting, or may come from where a free chemical potential was put in its range. The barrier is that of the arrangements found, and another search could give a different one", "the search could add or remove atoms at the chemical potentials given, as if from a reservoir, and the interface energy includes what that gained; had the two crystals been their only source, with pure elements left over, the same cells would give 1.10 J/m², or less if those elements reacted in turn", "the learned potential has this contact's own cell up to 6% from r²SCAN's, so its choice of cells, and the strain energy that the interface energy rests on, are less sure", "the valence edge is the highest level on the k-mesh, without spin–orbit coupling, so the gap and the hole barrier may be a little over this method's converged values"]}, "run_times": ["structure search with the learned potential PET-MAD, 5 runs (224 to 228 atoms): 1,087 to 1,523 s each on 16 vCPUs (AMD EPYC).", "r²SCAN relaxation, 3 runs (224 to 226 atoms): 367 to 600 s each on 16 vCPUs (Intel Xeon).", "r²SCAN single point (224 atoms): 1,585 s on 16 vCPUs (Intel Xeon).", "r²SCAN single point, 2 runs (226 atoms): 249 to 380 s each on 16 vCPUs (Intel Xeon)."]}